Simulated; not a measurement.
{"formula": "PdZrF6", "space_group": "R-3", "property": "electric field gradients and quadrupole couplings", "method": {"name": "r²SCAN", "program": "dft", "known_error": "In our tests on 74 crystals, none a known magnet or with a U, 83 quadrupole couplings lay typically 10% from the measured ones, but small ones can be far off, and in four salts with nearly degenerate d orbitals Fe's Mössbauer splittings were mostly 1.6 to 3 times too large."}, "notes": ["The gradients are for atoms at rest. Vzz is the tensor's principal value of largest size. A coupling is the size of eQVzz/h, for the isotope's tabulated quadrupole moment Q (Stone, IAEA, INDC(NDS)-0833, 2021).", "The gradients are those of the magnetic state, whose order, uneven filling of the orbitals or slight distortion can give a site a gradient or an asymmetry that the structure's symmetry forbids. Where it makes a site's atoms differ, the largest is given. An NQR line leaves out the hyperfine field of that order, which would split it.", "The remaining notes are on the crystal's structure and ground state.", "r²SCAN can choose the wrong magnetic order, or give one to a crystal that really has none."], "caution": "The crystal's structure or ground state is in some doubt; see the notes after the results.", "structure": {"cell": {"a": 5.379, "c": 14.744}, "sites": [["Pd", "3a", 0, 0, 0], ["Zr", "3b", 0, 0, 0.5], ["F", "18f", 0.0121, 0.3808, 0.2461]], "relaxed_in": "r²SCAN", "starting_structure": "a calculated one from the Materials Project"}, "values": {"sites": {"Pd": {"Vzz_1e21_V_per_m2": null}, "Zr": {"Vzz_1e21_V_per_m2": -1.25, "asymmetry": 0.05, "Vzz_axis": "along c", "isotope": "91Zr", "quadrupole_coupling_size_MHz": 5.31, "highest_NQR_line_MHz": 1.59}, "F": {"Vzz_1e21_V_per_m2": 8.13, "asymmetry": 0.17}}}, "ground_state": {"method": "r²SCAN", "program": "dft", "energy_above_hull_meV_per_atom": 40, "magnetic_order": "antiferromagnetic"}, "notes_on_the_results": {"notes": ["In 10²¹ V/m², Vzz comes out as +0.05 (asymmetry 0.11) at Pd. That isn't given as a value, since it's what is left of large parts that cancel, on which our codes have disagreed.", "The remaining notes are on the crystal's structure and ground state.", "Without a U, the gap in r²SCAN of a compound with moments on an open d shell can be several times too narrow."]}, "run_times": {"this_property": ["r²SCAN single point with electric field gradients (16 atoms, 200 k-points, spin-polarised): 21 s on 16 vCPUs (AMD EPYC)."]}}